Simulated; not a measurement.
{"formula": "NbAlB4", "space_group": "Immm", "property": "plasma frequency and Fermi velocity", "method": {"name": "r²SCAN", "program": "The DFT code and BoltzTraP2 26.3.1", "known_error": "In our tests on 28 metals, its plasma frequencies missed the measured ones by 13% in the median and were mostly too high, most of all in the magnets Fe and FeSn, at 1.7 and 2.6 times the measured."}, "notes": ["BoltzTraP2 interpolated the bands from 13200 irreducible k-points. The sums over the Fermi surface are at 300 K, without spin–orbit coupling. The plasma frequency is Drude's, unscreened. All electrons are taken to have one mean free path λ, which isn't calculated. Correlations that make electrons heavier are left out."], "structure": {"cell": {"a": 2.999, "b": 5.189, "c": 6.879}, "sites": [["Nb", "2a", 0, 0, 0], ["Al", "2c", 0.5, 0.5, 0], ["B", "8l", 0, 0.3352, 0.2452]], "relaxed_in": "r²SCAN", "starting_structure": "a calculated one from the Alexandria database"}, "values": {"plasma_frequency_eV": 5.07, "rms_fermi_velocity_1e5_m_per_s": 7.14, "resistivity_times_mean_free_path_1e-16_ohm_m2": 14.8, "lowest_plasma_frequency_eV": 4.78, "highest_plasma_frequency_eV": 5.35, "resistivity_times_mean_free_path_along_best_axis_1e-16_ohm_m2": 13.5, "resistivity_times_mean_free_path_along_worst_axis_1e-16_ohm_m2": 15.9}, "ground_state": {"method": "r²SCAN", "program": "dft", "energy_above_hull_meV_per_atom": 33, "magnetic_order": "none"}, "notes_on_the_results": {"notes": ["The plasma frequency is 5.35 eV along c, 5.06 along b and 4.78 along a, with a root mean square of 5.07. On their own k-mesh, these sums have 0.17 states per eV and atom at the Fermi level.", "The resistivity times λ is 13.5 × 10⁻¹⁶ Ω m² along c, 15.3 along b and 15.9 along a, with a harmonic mean of 14.8.", "The remaining notes are on the crystal's structure and ground state.", "Another structure of this formula, one from OQMD in space group P6/mmm, lies 11 meV per atom below the crystal."]}, "run_times": {"this_property": ["r²SCAN single point with band energies, 5 runs (6 atoms, 864 k-points): from 9 s to 12 s (both of those: bands at 320 k-points) on 4 vCPUs (AMD EPYC), summing to 49 s.", "r²SCAN single point with band energies, 8 runs (6 atoms, 864 k-points): from 5 s (bands at 645 k-points) to 11 s (bands at 3,300 k-points) on 16 vCPUs (AMD EPYC), summing to 75 s.", "BoltzTraP2, band interpolation and Boltzmann transport, 3 runs (6 atoms, 3 bands): from 10 s (244 irreducible k-points) to 28 s (1,976 irreducible k-points) on 4 vCPUs (AMD EPYC), summing to 49 s.", "BoltzTraP2, band interpolation and Boltzmann transport, 2 runs (6 atoms, 3 bands): 1.8 min (6,141 irreducible k-points) and 9.4 min (13,200 irreducible k-points) on 32 vCPUs.", "Together these used 6.4 vCPU-hours."]}}